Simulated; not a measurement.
{"formula": "CaPO3F·2H2O", "space_group": "P-1", "property": "shifts of the vibrations at Γ with pressure", "method": {"name": "harmonic modes at Γ, from force constants by displacements in r²SCAN+rVV10, in cells with 2% less and more volume, with the shape and atoms relaxed", "program": "The DFT code, with our own scripts for the modes and their slopes", "known_error": "In our tests on 14 insulators without moments, half of 62 measured slopes, all under 10 cm⁻¹ per GPa, were met within 0.4, and nine in ten within 1.1."}, "notes": ["A Grüneisen parameter is −d ln ν/d ln V, and a slope is that times the frequency over the bulk modulus, both at zero pressure and 0 K.", "In our tests, two codes' Grüneisen parameters differed by up to 0.15 for lines above 170 cm⁻¹, and mostly by up to 0.4 for those from 90 to 150, and none under 90 was compared. For a line near 90 cm⁻¹ that pressure softens fast, they were −5.9 and −4.4.", "Polar modes are taken at their transverse frequencies.", "The cell's angles change too, so the axes' changes needn't add up to the volume's.", "The remaining notes are on the crystal's structure and ground state.", "The gap in r²SCAN+rVV10 is typically 20 to 30% too narrow, by our tests."], "values": {"highest_mode_slope_cm-1_per_GPa": -17.9, "highest_mode_gruneisen_parameter": -0.21, "least_gruneisen_parameter_of_modes_from_50_cm-1": null, "modes": [{"frequency_cm-1": 86, "symmetry": "Ag", "allowed_in": "Raman", "gruneisen_parameter": -0.5, "slope_cm-1_per_GPa": -1.0, "kinetic_energy_and_motion": "O 51%, F 37%"}, {"frequency_cm-1": 91, "symmetry": "Au", "allowed_in": "infrared", "gruneisen_parameter": -1.1, "slope_cm-1_per_GPa": -2.2, "kinetic_energy_and_motion": "O 62%, F 32%; turns PO₃F groups"}, {"frequency_cm-1": 100, "symmetry": "Ag", "allowed_in": "Raman", "gruneisen_parameter": 0.8, "slope_cm-1_per_GPa": 1.9, "kinetic_energy_and_motion": "O 43%, F 36%"}, {"frequency_cm-1": 106, "symmetry": "Ag", "allowed_in": "Raman", "gruneisen_parameter": 0.4, "slope_cm-1_per_GPa": 0.9, "kinetic_energy_and_motion": "O 62%, F 21%"}, {"frequency_cm-1": 125, "symmetry": "Ag", "allowed_in": "Raman", "gruneisen_parameter": 1.0, "slope_cm-1_per_GPa": 2.9, "kinetic_energy_and_motion": "O 33%, Ca 30%, P 19%"}, {"frequency_cm-1": 131, "symmetry": "Au", "allowed_in": "infrared", "gruneisen_parameter": 1.4, "slope_cm-1_per_GPa": 4.2, "kinetic_energy_and_motion": "O 76%; shifts H₂O groups"}, {"frequency_cm-1": 141, "symmetry": "Ag", "allowed_in": "Raman", "gruneisen_parameter": 0.8, "slope_cm-1_per_GPa": 2.5, "kinetic_energy_and_motion": "O 90%; turns PO₃F groups"}, {"frequency_cm-1": 148, "symmetry": "Ag", "allowed_in": "Raman", "gruneisen_parameter": 1.0, "slope_cm-1_per_GPa": 3.5, "kinetic_energy_and_motion": "O 66%"}, {"frequency_cm-1": 156, "symmetry": "Au", "allowed_in": "infrared", "gruneisen_parameter": 0.9, "slope_cm-1_per_GPa": 3.4, "kinetic_energy_and_motion": "O 59%, F 19%, Ca 17%; turns PO₃F groups"}, {"frequency_cm-1": 166, "symmetry": "Au", "allowed_in": "infrared", "gruneisen_parameter": 1.5, "slope_cm-1_per_GPa": 5.6, "kinetic_energy_and_motion": "O 73%; shifts H₂O groups"}, {"frequency_cm-1": 169, "symmetry": "Ag", "allowed_in": "Raman", "gruneisen_parameter": 0.8, "slope_cm-1_per_GPa": 3.0, "kinetic_energy_and_motion": "O 59%, Ca 24%"}, {"frequency_cm-1": 178, "symmetry": "Ag", "allowed_in": "Raman", "gruneisen_parameter": 2.02, "slope_cm-1_per_GPa": 8.3, "kinetic_energy_and_motion": "O 64%, Ca 17%"}, {"frequency_cm-1": 181, "symmetry": "Au", "allowed_in": "infrared", "gruneisen_parameter": 1.11, "slope_cm-1_per_GPa": 4.6, "kinetic_energy_and_motion": "O 44%, F 40%; turns PO₃F groups"}, {"frequency_cm-1": 200, "symmetry": "Ag", "allowed_in": "Raman", "gruneisen_parameter": 2.02, "slope_cm-1_per_GPa": 9.3, "kinetic_energy_and_motion": "O 79%"}, {"frequency_cm-1": 204, "symmetry": "Au", "allowed_in": "infrared", "gruneisen_parameter": 2.24, "slope_cm-1_per_GPa": 10.5, "kinetic_energy_and_motion": "O 70%, Ca 16%; shifts H₂O groups"}, {"frequency_cm-1": 211, "symmetry": "Ag", "allowed_in": "Raman", "gruneisen_parameter": 2.3, "slope_cm-1_per_GPa": 11.1, "kinetic_energy_and_motion": "O 49%, Ca 32%"}, {"frequency_cm-1": 215, "symmetry": "Au", "allowed_in": "infrared", "gruneisen_parameter": 1.9, "slope_cm-1_per_GPa": 9.4, "kinetic_energy_and_motion": "O 45%, Ca 34%"}, {"frequency_cm-1": 226, "symmetry": "Ag", "allowed_in": "Raman", "gruneisen_parameter": 1.91, "slope_cm-1_per_GPa": 9.9, "kinetic_energy_and_motion": "O 55%, Ca 35%"}, {"frequency_cm-1": 237, "symmetry": "Au", "allowed_in": "infrared", "gruneisen_parameter": 1.69, "slope_cm-1_per_GPa": 9.2, "kinetic_energy_and_motion": "O 62%, Ca 23%"}, {"frequency_cm-1": 238, "symmetry": "Ag", "allowed_in": "Raman", "gruneisen_parameter": 1.97, "slope_cm-1_per_GPa": 10.7, "kinetic_energy_and_motion": "O 62%, Ca 17%"}, {"frequency_cm-1": 261, "symmetry": "Au", "allowed_in": "infrared", "gruneisen_parameter": 2.08, "slope_cm-1_per_GPa": 12.5, "kinetic_energy_and_motion": "O 62%, Ca 31%"}, {"frequency_cm-1": 262, "symmetry": "Au", "allowed_in": "infrared", "gruneisen_parameter": 1.46, "slope_cm-1_per_GPa": 8.8, "kinetic_energy_and_motion": "O 62%, Ca 28%"}, {"frequency_cm-1": 266, "symmetry": "Ag", "allowed_in": "Raman", "gruneisen_parameter": 1.74, "slope_cm-1_per_GPa": 10.6, "kinetic_energy_and_motion": "O 51%, Ca 32%"}, {"frequency_cm-1": 300, "symmetry": "Au", "allowed_in": "infrared", "gruneisen_parameter": 1.69, "slope_cm-1_per_GPa": 11.6, "kinetic_energy_and_motion": "O 58%, Ca 28%"}, {"frequency_cm-1": 303, "symmetry": "Ag", "allowed_in": "Raman", "gruneisen_parameter": 1.58, "slope_cm-1_per_GPa": 11.0, "kinetic_energy_and_motion": "O 49%, Ca 37%"}, {"frequency_cm-1": 322, "symmetry": "Au", "allowed_in": "infrared", "gruneisen_parameter": 2.0, "slope_cm-1_per_GPa": 14.8, "kinetic_energy_and_motion": "O 67%, Ca 23%; shifts H₂O groups"}, {"frequency_cm-1": 332, "symmetry": "Ag", "allowed_in": "Raman", "gruneisen_parameter": 1.71, "slope_cm-1_per_GPa": 13.1, "kinetic_energy_and_motion": "O 68%, Ca 19%; shifts H₂O groups"}, {"frequency_cm-1": 350, "symmetry": "Ag", "allowed_in": "Raman", "gruneisen_parameter": 0.27, "slope_cm-1_per_GPa": 2.2, "kinetic_energy_and_motion": "O 71%, F 22%; bends PO₃F groups"}, {"frequency_cm-1": 372, "symmetry": "Au", "allowed_in": "infrared", "gruneisen_parameter": 0.3, "slope_cm-1_per_GPa": 2.5, "kinetic_energy_and_motion": "O 71%, F 22%; bends PO₃F groups"}, {"frequency_cm-1": 416, "symmetry": "Ag", "allowed_in": "Raman", "gruneisen_parameter": 0.49, "slope_cm-1_per_GPa": 4.7, "kinetic_energy_and_motion": "O 74%, F 20%; bends PO₃F groups"}, {"frequency_cm-1": 449, "symmetry": "Au", "allowed_in": "infrared", "gruneisen_parameter": 0.43, "slope_cm-1_per_GPa": 4.5, "kinetic_energy_and_motion": "O 75%, F 18%; bends PO₃F groups"}, {"frequency_cm-1": 489, "symmetry": "Ag", "allowed_in": "Raman", "gruneisen_parameter": null, "slope_cm-1_per_GPa": null, "kinetic_energy_and_motion": "H 68%, O 20%; turns H₂O groups"}, {"frequency_cm-1": 490, "symmetry": "Au", "allowed_in": "infrared", "gruneisen_parameter": 0.13, "slope_cm-1_per_GPa": 1.4, "kinetic_energy_and_motion": "O 56%, P 20%; bends PO₃F groups"}, {"frequency_cm-1": 514, "symmetry": "Au", "allowed_in": "infrared", "gruneisen_parameter": 0.19, "slope_cm-1_per_GPa": 2.2, "kinetic_energy_and_motion": "O 64%, P 15%; bends PO₃F groups"}, {"frequency_cm-1": 524, "symmetry": "Ag", "allowed_in": "Raman", "gruneisen_parameter": 0.26, "slope_cm-1_per_GPa": 3.2, "kinetic_energy_and_motion": "O 63%, P 21%; bends PO₃F groups"}, {"frequency_cm-1": 536, "symmetry": "Au", "allowed_in": "infrared", "gruneisen_parameter": 1.31, "slope_cm-1_per_GPa": 16.1, "kinetic_energy_and_motion": "H 76%, O 18%; turns H₂O groups"}, {"frequency_cm-1": 537, "symmetry": "Ag", "allowed_in": "Raman", "gruneisen_parameter": 0.34, "slope_cm-1_per_GPa": 4.2, "kinetic_energy_and_motion": "O 56%, H 18%; bends PO₃F groups"}, {"frequency_cm-1": 569, "symmetry": "Au", "allowed_in": "infrared", "gruneisen_parameter": 0.57, "slope_cm-1_per_GPa": 7.4, "kinetic_energy_and_motion": "H 57%, O 28%; turns H₂O groups"}, {"frequency_cm-1": 578, "symmetry": "Au", "allowed_in": "infrared", "gruneisen_parameter": 0.45, "slope_cm-1_per_GPa": 6.0, "kinetic_energy_and_motion": "O 48%, H 31%; bends PO₃F groups"}, {"frequency_cm-1": 579, "symmetry": "Ag", "allowed_in": "Raman", "gruneisen_parameter": 0.23, "slope_cm-1_per_GPa": 3.0, "kinetic_energy_and_motion": "O 61%, P 18%, F 16%; bends PO₃F groups"}, {"frequency_cm-1": 621, "symmetry": "Ag", "allowed_in": "Raman", "gruneisen_parameter": 1.19, "slope_cm-1_per_GPa": 16.9, "kinetic_energy_and_motion": "H 85%; turns H₂O groups"}, {"frequency_cm-1": 666, "symmetry": "Au", "allowed_in": "infrared", "gruneisen_parameter": 1.15, "slope_cm-1_per_GPa": 17.6, "kinetic_energy_and_motion": "H 93%; turns H₂O groups"}, {"frequency_cm-1": 691, "symmetry": "Au", "allowed_in": "infrared", "gruneisen_parameter": 1.47, "slope_cm-1_per_GPa": 23.4, "kinetic_energy_and_motion": "H 86%; turns H₂O groups"}, {"frequency_cm-1": 693, "symmetry": "Ag", "allowed_in": "Raman", "gruneisen_parameter": 0.95, "slope_cm-1_per_GPa": 15.1, "kinetic_energy_and_motion": "H 91%; turns H₂O groups"}, {"frequency_cm-1": 764, "symmetry": "Ag", "allowed_in": "Raman", "gruneisen_parameter": 0.95, "slope_cm-1_per_GPa": 16.7, "kinetic_energy_and_motion": "H 61%, F 18%, P 17%; turns H₂O groups"}, {"frequency_cm-1": 771, "symmetry": "Au", "allowed_in": "infrared", "gruneisen_parameter": 0.23, "slope_cm-1_per_GPa": 4.2, "kinetic_energy_and_motion": "F 45%, P 32%, H 18%; stretches P–F"}, {"frequency_cm-1": 784, "symmetry": "Ag", "allowed_in": "Raman", "gruneisen_parameter": 0.46, "slope_cm-1_per_GPa": 8.3, "kinetic_energy_and_motion": "H 48%, F 24%, P 20%"}, {"frequency_cm-1": 821, "symmetry": "Ag", "allowed_in": "Raman", "gruneisen_parameter": 0.66, "slope_cm-1_per_GPa": 12.4, "kinetic_energy_and_motion": "H 87%; turns H₂O groups"}, {"frequency_cm-1": 831, "symmetry": "Au", "allowed_in": "infrared", "gruneisen_parameter": 0.7, "slope_cm-1_per_GPa": 13.4, "kinetic_energy_and_motion": "H 89%; turns H₂O groups"}, {"frequency_cm-1": 912, "symmetry": "Au", "allowed_in": "infrared", "gruneisen_parameter": 0.71, "slope_cm-1_per_GPa": 14.8, "kinetic_energy_and_motion": "H 94%; turns H₂O groups"}, {"frequency_cm-1": 941, "symmetry": "Ag", "allowed_in": "Raman", "gruneisen_parameter": 0.96, "slope_cm-1_per_GPa": 20.8, "kinetic_energy_and_motion": "H 92%; turns H₂O groups"}, {"frequency_cm-1": 1008, "symmetry": "Au", "allowed_in": "infrared", "gruneisen_parameter": 0.15, "slope_cm-1_per_GPa": 3.5, "kinetic_energy_and_motion": "O 85%; stretches P–O symmetrically"}, {"frequency_cm-1": 1014, "symmetry": "Ag", "allowed_in": "Raman", "gruneisen_parameter": 0.18, "slope_cm-1_per_GPa": 4.3, "kinetic_energy_and_motion": "O 85%; stretches P–O symmetrically"}, {"frequency_cm-1": 1120, "symmetry": "Au", "allowed_in": "infrared", "gruneisen_parameter": 0.16, "slope_cm-1_per_GPa": 4.0, "kinetic_energy_and_motion": "O 58%, P 41%; stretches P–O antisymmetrically"}, {"frequency_cm-1": 1143, "symmetry": "Ag", "allowed_in": "Raman", "gruneisen_parameter": 0.2, "slope_cm-1_per_GPa": 5.4, "kinetic_energy_and_motion": "O 58%, P 41%; stretches P–O antisymmetrically"}, {"frequency_cm-1": 1172, "symmetry": "Ag", "allowed_in": "Raman", "gruneisen_parameter": 0.28, "slope_cm-1_per_GPa": 7.4, "kinetic_energy_and_motion": "O 57%, P 43%; stretches P–O antisymmetrically"}, {"frequency_cm-1": 1173, "symmetry": "Au", "allowed_in": "infrared", "gruneisen_parameter": 0.32, "slope_cm-1_per_GPa": 8.7, "kinetic_energy_and_motion": "O 54%, P 45%; stretches P–O antisymmetrically"}, {"frequency_cm-1": 1564, "symmetry": "Au", "allowed_in": "infrared", "gruneisen_parameter": -0.26, "slope_cm-1_per_GPa": -9.4, "kinetic_energy_and_motion": "H 94%; bends H₂O groups"}, {"frequency_cm-1": 1587, "symmetry": "Ag", "allowed_in": "Raman", "gruneisen_parameter": -0.21, "slope_cm-1_per_GPa": -7.8, "kinetic_energy_and_motion": "H 93%; bends H₂O groups"}, {"frequency_cm-1": 1665, "symmetry": "Au", "allowed_in": "infrared", "gruneisen_parameter": -0.02, "slope_cm-1_per_GPa": -0.6, "kinetic_energy_and_motion": "H 94%; bends H₂O groups"}, {"frequency_cm-1": 1670, "symmetry": "Ag", "allowed_in": "Raman", "gruneisen_parameter": -0.01, "slope_cm-1_per_GPa": -0.6, "kinetic_energy_and_motion": "H 94%; bends H₂O groups"}, {"frequency_cm-1": 3214, "symmetry": "Ag", "allowed_in": "Raman", "gruneisen_parameter": -0.19, "slope_cm-1_per_GPa": -14.2, "kinetic_energy_and_motion": "H 94%; stretches O–H"}, {"frequency_cm-1": 3221, "symmetry": "Au", "allowed_in": "infrared", "gruneisen_parameter": -0.16, "slope_cm-1_per_GPa": -11.9, "kinetic_energy_and_motion": "H 94%; stretches O–H"}, {"frequency_cm-1": 3313, "symmetry": "Ag", "allowed_in": "Raman", "gruneisen_parameter": -0.23, "slope_cm-1_per_GPa": -17.4, "kinetic_energy_and_motion": "H 95%; stretches O–H"}, {"frequency_cm-1": 3322, "symmetry": "Au", "allowed_in": "infrared", "gruneisen_parameter": -0.24, "slope_cm-1_per_GPa": -18.1, "kinetic_energy_and_motion": "H 94%; stretches O–H"}, {"frequency_cm-1": 3547, "symmetry": "Ag", "allowed_in": "Raman", "gruneisen_parameter": -0.41, "slope_cm-1_per_GPa": -33.5, "kinetic_energy_and_motion": "H 94%; stretches O–H"}, {"frequency_cm-1": 3559, "symmetry": "Au", "allowed_in": "infrared", "gruneisen_parameter": -0.38, "slope_cm-1_per_GPa": -31.3, "kinetic_energy_and_motion": "H 94%; stretches O–H"}, {"frequency_cm-1": 3678, "symmetry": "Ag", "allowed_in": "Raman", "gruneisen_parameter": -0.21, "slope_cm-1_per_GPa": -18.1, "kinetic_energy_and_motion": "H 94%; stretches O–H"}, {"frequency_cm-1": 3686, "symmetry": "Au", "allowed_in": "infrared", "gruneisen_parameter": -0.21, "slope_cm-1_per_GPa": -17.9, "kinetic_energy_and_motion": "H 94%; stretches O–H"}], "bulk_modulus_GPa": 44, "percent_change_of_axes_for_1_percent_of_volume": {"a": 0.23, "b": 0.59, "c": 0.24}}, "structure": {"cell": {"a": 5.702, "b": 5.96, "c": 8.252, "alpha": 109.26, "beta": 92.33, "gamma": 113.85}, "sites": [["Ca", "2i", 0.0251, 0.3282, 0.1493], ["H", "2i", 0.1129, 0.8656, 0.3668], ["H", "2i", 0.1937, 0.7764, 0.5101], ["H", "2i", 0.2255, 0.2943, 0.4785], ["H", "2i", 0.394, 0.2122, 0.3395], ["P", "2i", 0.4445, 0.1494, 0.8469], ["O", "2i", 0.0804, 0.7103, 0.3949], ["O", "2i", 0.2528, 0.1493, 0.967], ["O", "2i", 0.2238, 0.2152, 0.3549], ["O", "2i", 0.2692, 0.6963, 0.0671], ["O", "2i", 0.3601, 0.8678, 0.7162], ["F", "2i", 0.4128, 0.3066, 0.7306]], "relaxed_in": "r²SCAN+rVV10", "starting_structure": "a measured one from the Crystallography Open Database"}, "ground_state": {"method": "r²SCAN+rVV10", "program": "dft", "energy_above_hull_meV_per_atom": 27, "magnetic_order": "none"}, "notes_on_the_results": {"notes": ["The line at 489 cm⁻¹ moves too unevenly on the two sides to have a single slope. Squeezing and stretching give Grüneisen parameters of 0.67 and 0.22. Any other figure for such a line is the mean of the two sides', and counts as no value.", "A separate calculation of its harmonic spectrum, by frozen waves, found no imaginary mode at its own wavevectors.", "The remaining notes are on the crystal's structure and ground state.", "Its volume ends 5% smaller than in the measured structure from which it began. The calculation leaves out thermal and zero-point expansion."]}, "run_times": {"this_property": ["r²SCAN+rVV10 relaxation in a fixed cell, 11 runs (24 atoms, 168 k-points): from 15 s (1 step) to 47 s (7 steps) on 16 vCPUs (AMD EPYC), summing to 5.4 min.", "r²SCAN+rVV10 finite-difference Γ-point phonons with their ground state, 3 runs (24 atoms, 48 k-points): 3.1 to 6.4 min each on 16 vCPUs, summing to 14 min.", "Together these used 5.1 vCPU-hours."]}}